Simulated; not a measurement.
{"formula": "CaLaBr4", "space_group": "C2/c", "property": "orbital make-up of the electronic states", "method": {"name": "r²SCAN+rVV10, with Löwdin's projections of the states", "program": "our DFT code", "known_error": "In our tests on 61 crystals, our DFT code and VASP agreed within 0.05 eV on a centre and 1 point on a share nine times in ten, but another choice of orbitals often changes a share by 10 to 60% of itself, and typically moves a centre by 0.1 eV, or by 0.3 for an early metal's d and 0.7 for a metal's p."}, "notes": ["Our DFT code projects the states on free atoms' orbitals, made orthogonal by Löwdin's method, and our own script averages over energy, so counts and shares are approximate.", "A shell's centre is the mean energy of the middle 80% of its filled states, over all its element's atoms, and its marks are the means around their 10% and 90% points. Its count includes its share of the bonds, so a formally empty shell has one too.", "Energies are from the Fermi level, and states are counted down to −12 eV, or −17 for La 5d and Br 4p. A shell may have gaps between its marks, so its centre is a mean and needn't be a level. Weight in a distant band can pull a mark far out, and the centre too.", "Densities of states are of both spins, and are converged to about 5%, except beside narrow peaks and in dips. Those at the Fermi level are averaged over about 0.1 eV, so beside a steep edge they take in its tail.", "The rest of the states lies in shells that aren't named, such as most elements' outer s, or in no orbital, as between the atoms. Most metals' empty p shells aren't projected on, so their neighbours' counts and shares take in part of that weight.", "The empty d shell of Ca is projected on for the shares, and not for the counts.", "The d shells of Ca and La are wide enough to take in part of the neighbours' states, so their weight in the filled states and at the Fermi level can be too high.", "The f shell of La is empty in the free atom, so its count is mixed in from other states, and its weight in the filled states and at the Fermi level depends much on the projection.", "These states are calculated without spin–orbit coupling, which would split Br 4p."], "caution": "Some of these results are doubtful; see the notes after them.", "structure": {"cell": {"a": 9.447, "b": 13.463, "c": 7.033, "beta": 126.67}, "sites": [["Ca", "4e", 0, 0.1353, 0.25], ["La", "4e", 0, 0.5048, 0.25], ["Br", "8f", 0.1314, 0.3189, 0.5889], ["Br", "8f", 0.1846, 0.0627, 0.7453]], "relaxed_in": "r²SCAN+rVV10", "starting_structure": "a calculated one from the Alexandria database"}, "values": {"filled_shells": {"La 5d": {"electrons_per_atom": 1.8, "centre_eV": -4.03, "lower_mark_eV": -7.3, "upper_mark_eV": -0.6}, "La 4f": {"electrons_per_atom": 0.2, "centre_eV": -3.15, "lower_mark_eV": -6.5, "upper_mark_eV": -0.2}, "Br 4p": {"electrons_per_atom": 5.5, "centre_eV": -6.04, "lower_mark_eV": -7.3, "upper_mark_eV": -5.0}}, "states_at_the_fermi_level_per_eV_per_atom": 0.12, "mean_states_per_eV_per_atom_in_ranges_from_the_fermi_level": {"−1.5 to 0 eV": 0.099, "−0.3 to 0 eV": 0.084, "0 to 0.3 eV": 0.1, "0 to 1.5 eV": 2.26}, "shares_at_the_fermi_level_percent": {"La 5d": 52, "La 4f": 35, "Ca 3d": 5, "Br 4p": 3, "the rest": 5}, "states_at_the_fermi_level_per_eV_per_atom_of_its_element": {"Ca 3d": 0.039, "La 5d": 0.39, "La 4f": 0.26, "Br 4p": 0.005}}, "ground_state": {"method": "r²SCAN+rVV10", "program": "our DFT code", "energy_above_hull_meV_per_atom": 23, "magnetic_order": "none"}, "notes_on_the_results": {"notes": ["Averaged over about 0.1 eV, the curve that gives the ranges' means has 0.012 at its own Fermi level, so the figures at the Fermi level depend much on how the states are smeared and sampled.", "Within 1.5 eV of the Fermi level the density of states, per eV and atom and averaged over about 0.1 eV, is highest (4.51) at +0.75 eV. It stays above half of that from +0.53 to +0.97 eV. Unaveraged, it is under 0.002, as in a gap or a very light band, from about −0.13 to +0.13 eV.", "The remaining notes are on the crystal's structure and ground state.", "The ground state's bands, in r²SCAN+rVV10, touch or overlap only slightly, and that functional can close a real gap."]}, "run_times": {"this_property": ["Our DFT code, r²SCAN+rVV10 single point with density of states, 2 runs (12 atoms, 5×5×5 k-mesh, 11×11×11 k-mesh for the density of states): 69 s to 1.8 min each on 16 vCPUs (Intel Xeon).", "Of these, the runs added for the analysis of the shells (methods run: r²SCAN+rVV10) used 18 vCPU-minutes.", "Of these, the runs added for the analysis of the Fermi level (methods run: r²SCAN+rVV10) used 29 vCPU-minutes.", "A calculation may also rest on runs that weren't added for it."]}}